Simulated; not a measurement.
{"formula": "BiNbO4", "space_group": "P-1", "property": "point defect", "of": {"defect": "W on Nb's site", "site": ["Nb", "2i", 0.2768, 0.6554, 0.6783]}, "method": {"name": "DD-RSH-CAM supercell at one k-point, with the atoms held where r²SCAN left them after a search in PBEsol, and corrected for its size", "program": "VASP 6.6.1, with our DFT code for the band gap and the permittivities, and pydefect 0.10.1 for the correction", "known_error": "Seventeen donors' levels were 0.19 eV from measured ones on average, but the six deeper than 0.1 eV were 0.4 off and the worst 1.7."}, "notes": ["VASP then ran DD-RSH-CAM on five of the defect's structures and on the perfect cell, with the atoms held. Those are the states that were stable in r²SCAN or might become so, with any other spin that lay lowest in PBEsol but that neither of the two could hold, and the hybrid hasn't tested any other charge. The valence-band top is the perfect cell's highest level, moved by r²SCAN's step from its k-point to the true top, and the gap of 4.5 eV is DD-RSH-CAM's by our DFT code. These values leave out spin–orbit coupling, which narrows the ground state's gap by 0.11 eV. DD-RSH-CAM's share of exact exchange falls from 100% at short range to 17% at long range, which is the inverse of the crystal's electronic permittivity, and is half way between at 0.4 Å. Where a band edge is made of d levels whose shell isn't full, DD-RSH-CAM's gap can be far too wide: by 1 to 3 eV in the monoxides from MnO to NiO (Liu et al., 2020, J. Phys.: Condens. Matter 32, 015502). In our tests it is 0.7 eV too wide in TiO₂, whose shell is empty, and in LiCoO₂, whose cobalt has no moment, it is 6.5 eV where HSE06 gives 4.2.", "The remaining notes are on the crystal's structure and ground state.", "A real form can lie above another if it is made at high pressure or temperature. DFT can also misrank two forms, as r²SCAN puts rutile above anatase, and hcp Co above bcc.", "With spin–orbit coupling a gap in r²SCAN is usually too narrow, so it needn't be nearer the real one than the gap without."], "caution": "Some of these results are doubtful; see the notes after them.", "structure": {"cell": {"a": 5.543, "b": 7.651, "c": 7.973, "alpha": 77.79, "beta": 89.74, "gamma": 92.86}, "sites": [["Bi", "2i", 0.2169, 0.1667, 0.1264], ["Bi", "2i", 0.2651, 0.1219, 0.6282], ["Nb", "2i", 0.255, 0.6747, 0.1779], ["Nb", "2i", 0.2768, 0.6554, 0.6783], ["O", "2i", 0.0386, 0.8442, 0.6472], ["O", "2i", 0.0626, 0.4534, 0.7177], ["O", "2i", 0.0586, 0.894, 0.1765], ["O", "2i", 0.2011, 0.6704, 0.9515], ["O", "2i", 0.3434, 0.6808, 0.4472], ["O", "2i", 0.4209, 0.448, 0.2286], ["O", "2i", 0.4599, 0.1701, 0.8612], ["O", "2i", 0.4943, 0.104, 0.3219]], "relaxed_in": "r²SCAN", "starting_structure": "a measured one from the Crystallography Open Database"}, "values": {"stable_charges": null, "transition_levels": null}, "ground_state": {"method": "r²SCAN", "program": "our DFT code", "energy_above_hull_meV_per_atom": 8, "magnetic_order": "none"}, "notes_on_the_results": {"notes": ["Charges from +1 to −3 were calculated, in a supercell of 72 atoms whose images lie 9.7 Å apart. There, at one mean-value k-point, away from Γ, VASP relaxed 19 defect structures with PBEsol, and then, with r²SCAN, the best at each charge that the defect held. A relaxation stops, often at its first step in the second functional, once it is predicted to gain under 4 meV more in the first or 8 meV in the second, and that gain is counted. One that runs out of steps may have up to 50 meV left. The size correction (after Kumagai and Oba) uses a static permittivity of 23 to 68 by axis. Of two sites it is on the one that is lowest at a charge of +1, by 0.01 eV in PBEsol. Its other charges were started only there, and on another site its levels may differ.", "Its levels in DD-RSH-CAM aren't settled, since at a charge of −3 a carrier has a wide orbital, which in so small a cell gains up to 0.3 eV too much by exchange with itself.", "Counting from the valence-band top, the study from r²SCAN's energies, in HSE06's gap of 3.8 eV, has (+1/−1) at 3.18 eV. That puts (+1/−1) 0.67 eV below HSE06's conduction-band bottom. Not all of that study's levels are settled.", "These further numbers aren't settled. By DD-RSH-CAM's own states, at +1, 0, −1 and −3, (+1/0) lies 1.11 eV below the conduction-band bottom, (0/−1) lies 0.40 eV below the conduction-band bottom and (−1/−3) lies 0.27 eV below the conduction-band bottom. The energy of so spread an electron depends on the cell. At its one k-point, the perfect crystal's lowest empty level lies 0.00 eV above the conduction-band bottom, and the electron gains up to 0.31 eV by exchange with itself.", "The remaining notes are on the crystal's structure and ground state.", "The crystal lies 8 meV per atom above another structure of this formula, a measured one (COD 1532718) in space group Pnna.", "Without spin–orbit coupling, a wide gap in r²SCAN of an oxide of Bi is typically within about 10% of the measured edge of absorption."]}, "run_times": {"this_property": ["Our DFT code, r²SCAN DFPT permittivity and Born charges with their ground state (24 atoms, 30 k-points, further k-points of its own for the field's response): 32 s on 16 vCPUs (AMD EPYC).", "Our DFT code, RPA@r²SCAN dielectric matrix at one q-point with its ground state (24 atoms, 2 k-points, 1,377 empty bands, 150 eV screening cutoff): 46 s on 16 vCPUs (AMD EPYC).", "Our DFT code, DD-RSH-CAM single point (24 atoms, 18 k-points): 1.8 min on 16 vCPUs (AMD EPYC).", "Our DFT code, DD-RSH-CAM's screened stand-in single point with band energies (24 atoms, 18 k-points, bands at 1 k-point): 3.2 min on 16 vCPUs (AMD EPYC).", "Our DFT code, r²SCAN single point (24 atoms, 30 k-points): 16 s on 4 vCPUs (AMD EPYC).", "Our DFT code, HSE06 single point with band energies (24 atoms, 18 k-points, bands at 1 k-point): 85 s on 16 vCPUs (AMD EPYC).", "Our DFT code, r²SCAN single point with band energies (24 atoms, 64 k-points, bands at 4 k-points): 11 s on 16 vCPUs (AMD EPYC).", "Our DFT code, r²SCAN DFPT Γ-point phonons, permittivity and Born charges with their ground state (24 atoms, 30 k-points, further k-points of its own for the field's response): 92 s on 16 vCPUs (AMD EPYC).", "pydefect, finite-size charge corrections, 32 runs: 2 to 3 s each on 4 vCPUs, summing to 77 s.", "Its runs, timed or not, include those on the perfect crystal, and the semilocal search for the defect's structures."]}}